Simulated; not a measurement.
{"formula": "CaMgAg2Ga2", "space_group": "P-3m1", "property": "relaxed structure and formation energy", "method": {"name": "r²SCAN", "program": "dft", "known_error": "On alloys and other crystals with few anions or none in our tests, it missed measured formation enthalpies by 0.05 eV per atom and volumes by 1.5% on average. Its competing phases and elements may have used any of our builds. Put on one zero, their energies agreed within 0.13 meV per atom in nine of ten, but about one magnetic run in fifty ended in another state."}, "notes": ["A learned potential took the relaxation's first steps, and DFT finished it. No distortion of lower symmetry was looked for, except any that an order of spins or orbitals brings, so the crystal may be unstable against one.", "The hull is built from a list of measured and predicted phases of these elements, in the same method. Most of those were relaxed by a learned potential and then loosely by DFT, which in a few left the potential's cell as it was.", "In our tests the cohesive energies of 22 transition metals missed by 0.4 eV per atom on average, and a compound carries its elements' errors in proportion.", "The states at the Fermi level are averaged over about 0.1 eV.", "The formation energy is relative to fcc Ca, hcp Mg, fcc Ag and α-Ga.", "Our list of phases has no other structure of this formula, so none was compared."], "values": {"formation_energy_eV_per_atom": -0.311, "energy_above_hull_meV_per_atom": 68, "cohesive_energy_eV_per_atom": 2.85, "band_gap_eV": 0.0, "states_at_fermi_level_per_eV_per_atom": 0.37, "unenhanced_sommerfeld_coefficient_mJ_per_K2_per_mol_of_atoms": 0.86, "density_g_per_cm3": 5.66, "volume_Å3_per_atom": 20.52, "magnetic_order": "none", "dimensions_of_bonding": 3, "is_polar": false, "nearest_neighbours_Å": {"Ag–Ga": 2.59, "Mg–Ag": 2.91, "Ca–Ga": 3.25}, "neighbours": {"Ca": "6 Ga at 3.25 Å, 6 Ag at 3.40 Å and 2 Mg at 3.55 Å", "Mg": "6 Ag at 2.91 Å, 6 Ga at 3.02 Å and 2 Ca at 3.55 Å", "Ag": "4 Ga (3 at 2.59 and 1 at 2.91 Å), 3 Mg at 2.91 Å and 3 Ca at 3.40 Å", "Ga": "4 Ag (3 at 2.59 and 1 at 2.91 Å), 3 Mg at 3.02 Å and 3 Ca at 3.25 Å"}, "shortest_distances_of_other_pairs_Å": {"Ag–Ag": 3.71}, "lowest_mixture_of_other_formulas": [{"formula": "CaGa2", "space_group": "P6_3/mmc", "share_of_atoms": 0.5, "formation_energy_eV_per_atom": -0.601, "structure_is_from": "the Materials Project"}, {"formula": "MgAg3", "space_group": "Cmcm", "share_of_atoms": 0.333, "formation_energy_eV_per_atom": -0.13, "structure_is_by_analogy": true}, {"formula": "MgAg", "space_group": "Pm-3m", "share_of_atoms": 0.167, "formation_energy_eV_per_atom": -0.211, "structure_is_from": "the Materials Project"}], "energy_above_that_mixture_meV_per_atom": 68}, "structure": {"cell": {"a": 4.472, "c": 7.107}, "sites": [["Ca", "1a", 0, 0, 0], ["Mg", "1b", 0, 0, 0.5], ["Ag", "2d", "1/3", "2/3", 0.3123], ["Ga", "2d", "1/3", "2/3", 0.7217]], "relaxed_in": "r²SCAN", "before_relaxation": {"source": "a calculated one from the Alexandria database", "space_group": "P-3m1", "cell": {"a": 4.553, "c": 6.951}, "sites": [["Ca", "1a", 0, 0, 0], ["Mg", "1b", 0, 0, 0.5], ["Ag", "2d", "1/3", "2/3", 0.3015], ["Ga", "2d", "1/3", "2/3", 0.7266]]}}, "notes_on_the_results": {"notes": ["No lower state came from starting with parallel spins."]}, "run_times": {"relaxation_and_ground_state": ["The learned potential PET-MAD, first guess at the structure, which DFT may not use (6 atoms): 16 s on 4 vCPUs (AMD EPYC).", "r²SCAN single point, 5 runs (6 atoms): from 7 s (288 k-points, light settings) to 13 s (847 k-points) on 4 vCPUs (AMD EPYC), summing to 48 s.", "r²SCAN relaxation (6 atoms, 450 k-points, 5 steps): 14 s on 4 vCPUs (AMD EPYC).", "r²SCAN relaxation (6 atoms, 847 k-points, 4 steps): 8 s on 16 vCPUs (AMD EPYC).", "r²SCAN single point with band energies (6 atoms, 450 k-points, bands at 254 k-points): 21 s on 4 vCPUs (AMD EPYC).", "Together these used 8.7 vCPU-minutes."]}}